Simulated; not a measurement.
{"formula": "CsGaUO2(PO4)2", "space_group": "P-1", "property": "band gap", "method": {"name": "HSE06, without phonons or spin–orbit coupling, but for the values that name the coupling", "program": "dft"}, "notes": ["The change that spin–orbit coupling makes to the gap is from HSE06 made self-consistent with it.", "Coordinates of k are in the reciprocal axes of the conventional cell."], "values": {"band_gap_eV": 4.61, "gap_type": "direct", "valence_top_at": "zone-boundary point k = (0, 0.5, 0.5)", "conduction_bottom_at": "zone-boundary point k = (0, 0.5, 0.5)", "least_direct_gap_eV": 4.61, "band_gap_with_spin_orbit_eV": 4.36, "least_direct_gap_with_spin_orbit_eV": 4.36}, "structure": {"cell": {"a": 7.834, "b": 8.564, "c": 9.016, "alpha": 66.18, "beta": 70.22, "gamma": 83.58}, "sites": [["Cs", "2i", 0.1642, 0.1931, 0.4884], ["Ga", "2i", 0.2544, 0.9209, 0.012], ["U", "2i", 0.2848, 0.579, 0.6653], ["P", "2i", 0.027, 0.2356, 0.0566], ["P", "2i", 0.4578, 0.8266, 0.2833], ["O", "2i", 0.055, 0.7301, 0.7803], ["O", "2i", 0.0953, 0.0497, 0.1139], ["O", "2i", 0.1195, 0.7532, 0.027], ["O", "2i", 0.1319, 0.509, 0.5942], ["O", "2i", 0.1818, 0.3615, 0.9279], ["O", "2i", 0.2981, 0.8562, 0.4217], ["O", "2i", 0.3863, 0.0398, 0.7878], ["O", "2i", 0.41, 0.824, 0.1325], ["O", "2i", 0.4443, 0.6538, 0.7253], ["O", "2i", 0.4752, 0.3507, 0.6231]], "relaxed_in": "r²SCAN", "starting_structure": "a measured one from the Crystallography Open Database"}, "ground_state": {"method": "r²SCAN", "program": "dft", "energy_above_hull_meV_per_atom": 0, "band_gap_eV": 2.72, "band_gap_with_spin_orbit_eV": 2.43, "magnetic_order": "none"}, "notes_on_the_results": {"notes": ["The conduction bands are as low at the zone-boundary point k = (0, 0, 0.5), to within 0.01 eV.", "A uranyl group also absorbs light from about 2.5 eV (Skrodzki et al., 2018, Sci. Rep. 8, 11629), by an excitation within the group, which a band gap leaves out."]}, "run_times": {"this_property": ["HSE06 single point with band energies (30 atoms, 3×3×3 k-mesh, bands at 8 k-points): 8.7 min on 32 vCPUs (AMD EPYC).", "HSE06 single point with band energies (30 atoms, 8 k-points, bands at 2 k-points): 2.3 min on 16 vCPUs (AMD EPYC).", "HSE06+SOC single point with band energies (30 atoms, 8 k-points, bands at 2 k-points): 13 min on 32 vCPUs (AMD EPYC).", "Together these used 12 vCPU-hours."]}}